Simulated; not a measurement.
{"formula": "BaYAgO3", "space_group": "P2_1/m", "property": "surface energy and band edges", "of": {"face": "(1 0 -1)", "termination": "O, with YO at 0.30 Å beneath it as cut"}, "method": {"name": "r²SCAN on a slab, with HSE06 for the band edges that are marked so", "program": "dft", "known_error": "In our tests on ten faces, ionisation energies were on average 0.4 eV off in HSE06 and 0.8 in r²SCAN, and up to 1.1 and 1.7 too low (MgO), and seven faces' affinities 0.3 and 0.4 eV off on average, and up to 0.9 and 1.2; the surface energy is untested."}, "notes": ["The cut breaks 5.5 Ba–O (2.56 Å) and 5.5 Y–O (2.37 Å) bonds per nm², for the two new faces together.", "The slab is bare and stoichiometric. A learned potential (PET-OMat) chose its cut and starting positions, from which r²SCAN relaxed it, with its middle held. A reconstruction may have been missed.", "The remaining notes are on the crystal's structure and ground state.", "r²SCAN puts Cu's and Ag's filled d levels too high, so such a compound's gap is typically 0.8 to 1.5 eV too narrow, and can close."], "caution": "Some of these results are doubtful; see the notes after them.", "structure": {"cell": {"a": 6.893, "b": 3.608, "c": 9.23, "beta": 104.18}, "sites": [["Ag", "2e", 0.1848, 0.25, 0.0023], ["Ba", "2e", 0.4601, 0.25, 0.6918], ["Y", "2e", 0.0376, 0.25, 0.3439], ["O", "2e", 0.131, 0.25, 0.7741], ["O", "2e", 0.2825, 0.25, 0.2306], ["O", "2e", 0.8083, 0.25, 0.4976]], "relaxed_in": "r²SCAN", "starting_structure": "a calculated one from the Alexandria database", "slab": {"atoms": 36, "thickness_A": 18.4, "surface_cell": {"a": 3.61, "b": 10.08, "gamma": 90.0}}}, "values": {"surface_energy_J_per_m2": 0.69, "ionisation_energy_eV": 4.21, "electron_affinity_eV": 1.53, "ionisation_energy_hse06_eV": 4.7, "electron_affinity_hse06_eV": 1.22, "gap_at_face_eV": 2.69, "tensile_surface_stress_averaged_over_directions_N_per_m": 0.8, "outer_atoms_move_out_from_slab_middle_A": {"O": -0.08}}, "ground_state": {"method": "r²SCAN", "program": "dft", "energy_above_hull_meV_per_atom": 62, "magnetic_order": "none"}, "notes_on_the_results": {"notes": ["The surface stress isn't converged with thickness: a thinner slab gives 0.6 N/m."]}, "run_times": {"this_property": ["The learned potential PET-OMat, first guess at the structure, which DFT may not use (12 atoms): 11 s on 4 vCPUs (AMD EPYC).", "The learned potential PET-OMat, screening and relaxations of candidate slabs, 3 runs (at most 128 atoms): from 37 s (1 face) to 4.8 min (13 faces) on 16 vCPUs, summing to 6.2 min.", "r²SCAN relaxation in a fixed cell, 6 runs (cell with vacuum): from 18 s (24 atoms, 10 k-points, 6 steps) to 42 s (72 atoms, 6 k-points, 7 steps) on 16 vCPUs, summing to 2.9 min.", "r²SCAN single point, 5 runs (cell with vacuum): from 12 s (36 atoms, 12 k-points) to 72 s (72 atoms, 9 k-points) on 16 vCPUs, summing to 2.5 min.", "r²SCAN single point, 7 runs: from 8 s (12 atoms, 48 k-points) to 21 s (24 atoms, 12 k-points, cell with vacuum) on 4 vCPUs (AMD EPYC), summing to 1.8 min.", "r²SCAN single point with band energies, 3 runs (cell with vacuum): from 26 s (36 atoms, 12 k-points, bands at 21 k-points) to 1.9 min (72 atoms, 9 k-points, bands at 17 k-points) on 16 vCPUs, summing to 3.2 min.", "r²SCAN single point with band energies, 2 runs (12 atoms, bands at 1 k-point): 6 s (30 k-points) and 7 s (50 k-points) on 4 vCPUs (AMD EPYC).", "HSE06 single point with band energies (12 atoms, 50 k-points, bands at 4 k-points): 14 s on 16 vCPUs (AMD EPYC).", "HSE06 single point, 3 runs (cell with vacuum): from 50 s (48 atoms, 4 k-points) to 85 s (24 atoms, 8 k-points) on 16 vCPUs, summing to 3.7 min.", "Together these used 5.2 vCPU-hours.", "These runs were for 3 cuts of its faces together."]}}